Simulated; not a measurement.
{"subject": "A step of wet etching: the In–O bond of In(OH)₂(H₂O)–OIn(OH)₂(H₂O), attacked in water by F⁻, with 3 further water molecules", "context": "The cluster is a free molecule that stands for one site of In₂O₃, with no lattice to hold it. A metal starts with at most four neighbours here, fewer than it has in many solids, and so may react far more easily than its film. Its levels include its uptake of water, which is taken to be fast, so they aren't like for like with a nonmetal's. It can take up only the case's own few waters, which it shares with any second metal, so it may still have too few. The etchant is met in ammonium fluoride and buffered HF. Clusters and etchants are crossed systematically, so this needn't be a workable etch, and one step's rate isn't a film's etch rate.", "cluster_smiles": "[OH][In]([OH])(<-[OH2])[O:2][In:1]([OH])([OH])<-[OH2]", "etchant_smiles": "[F-:3]", "numbered_atoms": "1 is the centre, 2 leaves it, and 3 or an atom like it attacks. Protons on N, O, S and halogens are free to move, so the names are of the starting forms.", "total_charge": -1, "method": {"search": "A learned potential (OrbMol-v2), with a correction for the solvent that we fitted to DFT, searched at random for the complexes, intermediates and saddles, with protons passing directly or by way of the other molecules. It kept only paths on which the named etchant breaks the named bond, though a water may bind the centre too, and which leave the cluster's other bonds whole. So an attack by another of the molecules, on another bond or on a capping group may be faster. It also left out structures with a further bridge to a metal, which can be much lower. Most of that search ran on a quicker network that we taught to copy the potential, which then refined the lowest. A second search tried more of the waters on each metal, and other ways of sharing them and their protons, at the minima and saddles of the likelier paths, and a third did so again at those that then seemed to decide the barrier. DFT converged those that seemed clearly lower, and ωB97M-V chose among them. B3LYP-D4 binds each of a metal's ligands about 10 kJ/mol more weakly than ωB97M-V. That, and its liking for H₃O⁺, were then allowed for in choosing those forms, the paths and the side wells. All structures are closed shells, so no path by way of radicals, or of the solid's own electrons and holes, was searched.", "structures_and_vibrations": "B3LYP-D4 in PySCF, in a C-PCM continuum of water with SMD's radii (but at least 2 Å for metals), then converged the lowest candidates, followed each saddle downhill to both its ends by relaxations in short steps, and gave the vibrations, by differences of its forces. Its basis is def2-SVP on H to F, and def2-TZVP on heavier atoms without the main groups' f functions, with diffuse functions on N, chalcogens and halogens. Every structure, vibration and energy here is from DFT or beyond. ", "energies": "Final energies are single points by PySCF, in the def2-TZVPD basis with density fitting, in SMD's continuum of water at 25 °C, with SMD18's radii for Br and I and at least 2 Å for each metal. Elements past Kr have def2's scalar-relativistic core potentials, and there is no other relativity, no spin–orbit coupling and no counterpoise correction. The second continuum is C-PCM, with 1.2 times the van der Waals radii (1.32 Å for H, and at least 2.4 Å for metals) and no surface tensions. The values in a vacuum are on the same structures. There most ions with two or more negative charges don't bind their last electrons, which only the basis holds in. CCSD(T) is a composite estimate of its basis limit in a vacuum, with ωB97M-V's solvation energy added: Hartree–Fock in quadruple zeta, MP2's correlation extrapolated from triple and quadruple zeta (both by PySCF), and Psi4's DLPNO-CCSD(T) less its local MP2 in triple zeta, with its normal cut-offs, but for a tight one on pairs and looser ones on triples. The bases are jun-cc-pV(n+d)Z for H, B to F and Al to Cl, cc-pwCVnZ for the d block, and aug-cc-pwCVnZ less its highest diffuse shell for the heavier p block, with core potentials from Cu on. The d block's outer cores and the heavier p block's d shells are correlated, and other cores are frozen. On 14 small reactions of ours, the local approximation was 0.014 eV (0.6% of their mean size) from canonical CCSD(T) on average, and at most 0.04 eV (3%), and bound every complex a little too weakly.", "charges_and_bond_orders": "Charges, Wiberg's bond orders (both in intrinsic atomic orbitals) and frontier levels are ωB97M-V's in SMD. Atoms are numbered by their lines in that point's own structure, and angles are in degrees.", "free_energies": "A free energy adds to each method's energy the zero-point and thermal terms of a rigid rotor and harmonic oscillator, with Grimme's free-rotor entropy for soft modes, at 1 mol/L. Each state is the lowest arrangement that was found for it, with no symmetry number or entropy of conformers, so values are for one bond. Changes of conformer and of hydrogen bonds, the moves of protons away from an intermediate's centre or within the reactants' and products' complexes, and a metal's uptake of water are all taken to be fast.", "barriers_and_rates": "The barrier is the largest rise in free energy along the path, from the separate reactants, their complex, or any intermediate that is reached before that rise's top. B3LYP-D4, with estimated thermal terms, judges which minima off the path are so reached. But where such a minimum seemed deep enough to raise the barrier, and its way in lay within about 30 kJ/mol of that top, ωB97M-V at 25 °C settles it for all methods. Every method's barrier is along the path that is lowest by ωB97M-V, which needn't be its own lowest. Rates are Eyring's, with no tunnelling or recrossing. The continuum is that of pure water at 25 °C at every temperature, which is a rough stand-in for a hot or concentrated bath, and its own entropy is counted in the energy. Bringing molecules together costs a gas's entropy here, so a barrier from the separate reactants probably grows too fast with temperature, by roughly 15 kJ/mol in 100 K, and these rates give no reliable activation energy."}, "known_errors": "These calculations missed their check against measurements, in every method. On 31 measured rates of molecules in water, ωB97M-V's barriers are 13 kJ/mol (17%) off on average, which is over a hundredfold in rate. It orders 49 of 53 clearly different pairs of molecules' rates rightly, but its differences are about as far off as the measured ones are large. Against 19 etch rates of Si, Ge and their compounds, each taken as one site's barrier, it's 27 kJ/mol (30%) off, and orders only 16 of 21 clear pairs rightly, so it doesn't predict selectivities. Its 22 activation energies are 30 kJ/mol (51%) too low on average. No molecule tested an oxidation, fluoride's attack on Si, or any bond of Si or Ge but Si–O, and nothing tested HfO₂, ZrO₂, a low-k film or any III–V compound but AlN. For metals, ωB97M-V's barriers are 15 kJ/mol (29%) too low on average for eight exchanges on dissolved Al and Ga. Against nine etch rates of metals' oxides they are 44 (54%) too low, and order only 8 of 14 clear pairs rightly. In our own tests, three new searches in place of the one, with an earlier and less thorough way of following them up, moved 102 barriers by 4 kJ/mol (6%) on average, 13 of them by over 10, and by at most 26. Converging and vibrating the structures again in a triple-zeta basis on every atom moved 21 smaller cases' barriers by 1.2 kJ/mol (1.4%) on average, and by at most 4. The forces leave out the grid's response. Adding it, on a finer grid, moved 34 structures' free energies by 0.3 kJ/mol on average (0.4% of a typical barrier), and by at most 3.", "separate_reactants": {"about": "The zero of every level is the cluster alone at 1 mol/L, and the etchant together with its waters at 1 mol/L, each in the continuum. The cluster's form has OH(In) and OH(In)(In) in place of the named form's O(In)(In) and OH₂(In), since none was found that is clearly lower by ωB97M-V. Its metal has taken up no more water there, so the other levels include any that it then binds.", "cluster": {"centre": "In6", "centre's_charge": 1.66, "centre's_neighbours": [{"atoms": "In6–O5", "group": "OH(In), which leaves", "length_ang": 2.16, "bond_order": 0.38, "charge": -0.91, "hydrogen_bonds_accepted": 0}, {"atoms": "In6–O7", "group": "OH", "length_ang": 2.063, "bond_order": 0.56, "charge": -0.96, "hydrogen_bonds_accepted": 1, "angle_from_the_leaving_atom": 94}, {"atoms": "In6–O8", "group": "OH", "length_ang": 2.091, "bond_order": 0.5, "charge": -0.92, "hydrogen_bonds_accepted": 1, "angle_from_the_leaving_atom": 99}, {"atoms": "In6–O9", "group": "OH", "length_ang": 2.041, "bond_order": 0.64, "charge": -0.98, "hydrogen_bonds_accepted": 0, "angle_from_the_leaving_atom": 112}], "highest_filled_eV": -10.6, "lowest_empty_eV": -0.136}, "etchant_with_its_waters": {"molecules": "F⁻ + 3 H₂O", "highest_filled_eV": -11.043, "imaginary_modes_counted_as_real_per_cm": ["44i"]}}, "mechanism": "binding first: the metal takes a new group, beside its waters or in place of one, and the bond breaks afterwards", "lowest_path_found": [{"point": "the reactants' complex", "molecules": "In₂H₁₄O₁₀ + F⁻", "free_energy_at_25_C_kJ_per_mol": {"ωB97M-V": -39.4, "PBE0-D3(BJ)": -24.1, "r²SCAN-D4": -52.4, "LC-ωPBE-D3(BJ)": -27.5, "ωB97M-V in C-PCM": -69.0}, "energy_without_thermal_terms_by_ωB97M-V_kJ_per_mol": -124.3, "centre": "In6", "centre's_charge": 1.58, "centre's_neighbours": [{"atoms": "In6–O5", "group": "OH(In), which leaves", "length_ang": 2.143, "bond_order": 0.39, "charge": -0.91, "hydrogen_bonds_accepted": 0}, {"atoms": "In6–O7", "group": "OH", "length_ang": 2.101, "bond_order": 0.48, "charge": -0.95, "hydrogen_bonds_accepted": 1, "angle_from_the_leaving_atom": 111}, {"atoms": "In6–O8", "group": "OH₂", "length_ang": 2.323, "bond_order": 0.26, "charge": -0.76, "hydrogen_bonds_accepted": 0, "angle_from_the_leaving_atom": 85}, {"atoms": "In6–O9", "group": "OH", "length_ang": 2.066, "bond_order": 0.59, "charge": -1.0, "hydrogen_bonds_accepted": 0, "angle_from_the_leaving_atom": 119}, {"atoms": "In6–O11", "group": "OH", "length_ang": 2.149, "bond_order": 0.43, "charge": -0.94, "hydrogen_bonds_accepted": 1, "angle_from_the_leaving_atom": 89}]}, {"point": "saddle 1", "what": "Between the two ends of its descents, In6–F10 forms.", "unstable_mode_per_cm": "81i", "that_mode_mostly_changes": ["In6–F10"], "free_energy_at_25_C_kJ_per_mol": {"ωB97M-V": -8.4, "PBE0-D3(BJ)": 2.8, "r²SCAN-D4": -23.6, "LC-ωPBE-D3(BJ)": 3.8, "ωB97M-V in C-PCM": -42.1}, "energy_without_thermal_terms_by_ωB97M-V_kJ_per_mol": -98.8, "centre": "In6", "centre's_charge": 1.59, "centre's_neighbours": [{"atoms": "In6–O5", "group": "OH(In), which leaves", "length_ang": 2.146, "bond_order": 0.4, "charge": -0.91, "hydrogen_bonds_accepted": 0}, {"atoms": "In6–O7", "group": "OH₂", "length_ang": 2.247, "bond_order": 0.31, "charge": -0.78, "hydrogen_bonds_accepted": 0, "angle_from_the_leaving_atom": 89}, {"atoms": "In6–O8", "group": "OH", "length_ang": 2.089, "bond_order": 0.5, "charge": -0.94, "hydrogen_bonds_accepted": 1, "angle_from_the_leaving_atom": 91}, {"atoms": "In6–O9", "group": "OH₂", "length_ang": 2.306, "bond_order": 0.25, "charge": -0.76, "hydrogen_bonds_accepted": 0, "angle_from_the_leaving_atom": 81}, {"atoms": "In6–F10", "group": "F", "length_ang": 2.861, "bond_order": 0.09, "charge": -0.73, "hydrogen_bonds_accepted": 3, "angle_from_the_leaving_atom": 64}, {"atoms": "In6–O11", "group": "OH", "length_ang": 2.069, "bond_order": 0.59, "charge": -0.99, "hydrogen_bonds_accepted": 0, "angle_from_the_leaving_atom": 154}]}, {"point": "intermediate 1", "what": "an intermediate with the bond whole, and a new group other than water on the metal", "molecules": "In₂H₁₂O₉F⁻ + H₂O", "free_energy_at_25_C_kJ_per_mol": {"ωB97M-V": -46.1, "PBE0-D3(BJ)": -29.3, "r²SCAN-D4": -57.9, "LC-ωPBE-D3(BJ)": -32.8, "ωB97M-V in C-PCM": -84.3}, "energy_without_thermal_terms_by_ωB97M-V_kJ_per_mol": -129.6, "centre": "In6", "centre's_charge": 1.56, "centre's_neighbours": [{"atoms": "In6–O5", "group": "OH(In), which leaves", "length_ang": 2.191, "bond_order": 0.35, "charge": -0.91, "hydrogen_bonds_accepted": 0}, {"atoms": "In6–O7", "group": "OH", "length_ang": 2.105, "bond_order": 0.52, "charge": -1.03, "hydrogen_bonds_accepted": 0, "angle_from_the_leaving_atom": 168}, {"atoms": "In6–O8", "group": "OH", "length_ang": 2.137, "bond_order": 0.44, "charge": -0.94, "hydrogen_bonds_accepted": 1, "angle_from_the_leaving_atom": 88}, {"atoms": "In6–O9", "group": "OH₂", "length_ang": 2.308, "bond_order": 0.26, "charge": -0.77, "hydrogen_bonds_accepted": 0, "angle_from_the_leaving_atom": 89}, {"atoms": "In6–F10", "group": "F", "length_ang": 2.103, "bond_order": 0.4, "charge": -0.75, "hydrogen_bonds_accepted": 0, "angle_from_the_leaving_atom": 89}, {"atoms": "In6–O12", "group": "OH₂", "length_ang": 2.36, "bond_order": 0.23, "charge": -0.75, "hydrogen_bonds_accepted": 0, "angle_from_the_leaving_atom": 81}]}, {"point": "saddle 2", "what": "Between the two ends of its descents, In6–O5 breaks.", "unstable_mode_per_cm": "108i", "that_mode_mostly_changes": ["O5–In6"], "free_energy_at_25_C_kJ_per_mol": {"ωB97M-V": -7.8, "PBE0-D3(BJ)": 2.7, "r²SCAN-D4": -22.8, "LC-ωPBE-D3(BJ)": 3.0, "ωB97M-V in C-PCM": -46.0}, "energy_without_thermal_terms_by_ωB97M-V_kJ_per_mol": -92.7, "centre": "In6", "centre's_charge": 1.59, "centre's_neighbours": [{"atoms": "In6–O5", "group": "OH(In), which leaves", "length_ang": 2.943, "bond_order": 0.09, "charge": -0.92, "hydrogen_bonds_accepted": 1}, {"atoms": "In6–O7", "group": "OH", "length_ang": 2.078, "bond_order": 0.56, "charge": -1.01, "hydrogen_bonds_accepted": 0, "angle_from_the_leaving_atom": 160}, {"atoms": "In6–O8", "group": "OH", "length_ang": 2.101, "bond_order": 0.49, "charge": -0.93, "hydrogen_bonds_accepted": 1, "angle_from_the_leaving_atom": 84}, {"atoms": "In6–O9", "group": "OH₂", "length_ang": 2.249, "bond_order": 0.3, "charge": -0.77, "hydrogen_bonds_accepted": 0, "angle_from_the_leaving_atom": 89}, {"atoms": "In6–F10", "group": "F", "length_ang": 2.085, "bond_order": 0.41, "charge": -0.74, "hydrogen_bonds_accepted": 0, "angle_from_the_leaving_atom": 79}, {"atoms": "In6–O12", "group": "OH₂", "length_ang": 2.243, "bond_order": 0.3, "charge": -0.77, "hydrogen_bonds_accepted": 0, "angle_from_the_leaving_atom": 57}]}, {"point": "the products' complex", "molecules": "InH₈O₅F + InH₆O₅⁻", "free_energy_at_25_C_kJ_per_mol": {"ωB97M-V": -19.8, "PBE0-D3(BJ)": -3.7, "r²SCAN-D4": -31.7, "LC-ωPBE-D3(BJ)": -9.2, "ωB97M-V in C-PCM": -54.6}, "energy_without_thermal_terms_by_ωB97M-V_kJ_per_mol": -86.1, "centre": "In6", "centre's_charge": 1.58, "centre's_neighbours": [{"atoms": "In6–O5", "group": "OH(In), which leaves", "length_ang": 4.051, "bond_order": 0, "charge": -0.93, "hydrogen_bonds_accepted": 1}, {"atoms": "In6–O7", "group": "OH", "length_ang": 2.088, "bond_order": 0.54, "charge": -1.02, "hydrogen_bonds_accepted": 0}, {"atoms": "In6–O8", "group": "OH", "length_ang": 2.104, "bond_order": 0.47, "charge": -0.93, "hydrogen_bonds_accepted": 1}, {"atoms": "In6–O9", "group": "OH₂", "length_ang": 2.27, "bond_order": 0.28, "charge": -0.77, "hydrogen_bonds_accepted": 0}, {"atoms": "In6–F10", "group": "F", "length_ang": 2.1, "bond_order": 0.41, "charge": -0.74, "hydrogen_bonds_accepted": 0}, {"atoms": "In6–O12", "group": "OH₂", "length_ang": 2.366, "bond_order": 0.22, "charge": -0.72, "hydrogen_bonds_accepted": 0}, {"atoms": "In6–O13", "group": "OH₂", "length_ang": 2.253, "bond_order": 0.29, "charge": -0.76, "hydrogen_bonds_accepted": 0}]}], "barrier": {"at_25_C_kJ_per_mol": {"ωB97M-V": 38.3, "PBE0-D3(BJ)": 31.9, "r²SCAN-D4": 35.1, "LC-ωPBE-D3(BJ)": 35.8, "ωB97M-V in C-PCM": 38.3}, "range_over_the_methods_kJ_per_mol": 6.4, "that_range_as_percent_of_ωB97M-V's_barrier": 17, "by_ωB97M-V_it_runs": "from intermediate 1 to saddle 2", "its_parts_by_ωB97M-V_kJ_per_mol": {"energy_in_a_vacuum": 11.5, "the_continuum": 25.3, "zero_point_energy": -0.6, "thermal_enthalpy": -2.6, "minus_T_times_entropy": 4.7}, "the_same_rise_by_the_structures'_B3LYP-D4_kJ_per_mol": 33.9}, "rates": [{"celsius": 25, "barrier_by_ωB97M-V_kJ_per_mol": 38.3, "log10_of_the_rate_per_second_with_1_mol_per_L_of_etchant": {"ωB97M-V": 6.1, "PBE0-D3(BJ)": 7.2, "r²SCAN-D4": 6.6, "LC-ωPBE-D3(BJ)": 6.5, "ωB97M-V in C-PCM": 6.1}}, {"celsius": 80, "barrier_by_ωB97M-V_kJ_per_mol": 39.2, "log10_of_the_rate_per_second_with_1_mol_per_L_of_etchant": {"ωB97M-V": 7.1, "PBE0-D3(BJ)": 8.0, "r²SCAN-D4": 7.5, "LC-ωPBE-D3(BJ)": 7.4, "ωB97M-V in C-PCM": 7.1}}], "net_reaction": {"about": "That bond's reaction with the neutral reagent, between separate molecules in the continuum with no explicit water, each at 1 mol/L but for water, which is pure. The form of [OH][In]([OH])(<-[OH2])[O][In]([OH])([OH])<-[OH2] that is used has OH(In) and OH(In)(In) in place of the named form's O(In)(In) and OH₂(In), since none was found that is clearly lower by ωB97M-V. Against eight measured equilibria, ωB97M-V's net reactions are 28 kJ/mol (109%) too favourable for the four in which HF replaces a borate's OH, and 6 (47%) off on average for the rest. Against the NBS tables (Wagman et al., J. Phys. Chem. Ref. Data 11, Suppl. 2, 1982), ωB97M-V in SMD hydrates a lone HF 14 kJ/mol (43%) too weakly, and a water 4 kJ/mol (16%) too strongly, which by itself makes the side with HF too high.", "smiles": "F + [OH][In]([OH])(<-[OH2])[O][In]([OH])([OH])<-[OH2] >> [OH][In]([OH])(<-[OH2])[F] + [OH][In]([OH])([OH])<-[OH2]", "free_energy_at_25_C_kJ_per_mol": {"ωB97M-V": -11.5, "PBE0-D3(BJ)": -5.7, "r²SCAN-D4": -6.1, "LC-ωPBE-D3(BJ)": -12.0, "CCSD(T)": -9.9, "ωB97M-V in C-PCM": -0.2}, "energy_without_thermal_terms_by_ωB97M-V_kJ_per_mol": 18.0}, "other_saddles_or_held_points": {"about": "These are the structures' own B3LYP-D4 energies, with no thermal terms, above the reactants' complex. None is on the paths above.", "list": [{"between": ["the products' complex", "an intermediate with the bond whole, and a new group other than water on the metal"], "is_a_saddle": true, "energy_kJ_per_mol": 45.1, "changing_bonds_ang": ["O–In 2.70"]}, {"between": ["intermediate 1", "an intermediate with the bond whole, and a new group other than water on the metal"], "is_a_saddle": true, "energy_kJ_per_mol": 48.6, "changing_bonds_ang": ["O–H 1.28", "O–H 1.19", "O–H 1.24", "O–H 1.15"]}]}, "starts_in_the_search": 11092, "series": ["M(OH)₂(H₂O)–OM(OH)₂(H₂O), in which what changes is the element M", "In(OH)₂(H₂O) bound to a metal through O, in which what changes is the group that leaves", "In(OH)₂(H₂O)–OIn(OH)₂(H₂O) with each etchant"], "structures_ang": {"the separate cluster": ["O 0.322 1.838 3.271", "In 0.537 1.237 1.348", "O 1.541 2.060 -0.217", "O 1.267 -0.824 1.585", "O -1.245 0.577 0.370", "In -0.916 -0.709 -1.333", "O 0.227 0.681 -2.341", "O 0.391 -2.078 -0.445", "O -2.656 -1.521 -2.023", "H 0.375 2.805 3.319", "H 1.168 1.620 -1.017", "H 0.954 -1.406 0.780", "H 2.234 -0.898 1.639", "H 0.788 0.245 -3.000", "H -0.058 -2.907 -0.220", "H -1.901 0.219 0.989", "H -3.028 -0.939 -2.705"], "the reactants' complex": ["O 0.078 -2.480 -2.460", "In -0.769 -1.363 -0.892", "O 0.346 -2.407 0.784", "O -1.758 -0.027 0.710", "O 0.914 0.042 -0.868", "In 1.552 0.947 0.967", "O 0.021 0.891 2.404", "O 0.396 2.811 0.201", "O 3.222 2.165 0.965", "F -1.897 2.179 -0.711", "O 2.283 -0.965 1.624", "O -1.707 0.221 -2.323", "O -2.461 -2.596 -0.799", "H 0.917 -2.072 -2.717", "H -0.219 -2.606 1.547", "H -1.120 0.239 1.446", "H -1.939 0.839 0.255", "H 0.263 0.254 3.093", "H 0.878 3.272 -0.502", "H 0.782 0.713 -1.555", "H 3.984 1.648 1.267", "H 1.151 -1.865 1.149", "H 3.094 -1.206 1.153", "H -1.836 1.067 -1.785", "H -2.590 -0.042 -2.628", "H -0.510 2.580 -0.186", "H -3.075 -2.240 -0.140"], "saddle 1": ["O -3.477 -1.324 1.447", "In -1.954 -0.130 0.713", "O -1.447 1.841 1.245", "O -0.867 -0.678 2.715", "O -0.201 -1.058 -0.124", "In 1.705 -0.096 0.097", "O 0.708 1.895 -0.208", "O 1.668 -0.428 2.158", "O 2.414 -2.050 -0.902", "F 1.008 -0.854 -2.572", "O 3.499 0.671 -0.590", "O -2.691 0.510 -1.177", "O -0.501 1.322 -2.539", "H -4.206 -1.322 0.808", "H -1.249 1.890 2.192", "H 0.135 -0.578 2.572", "H -1.008 -1.603 2.969", "H -0.094 1.959 0.416", "H 2.175 0.241 2.642", "H -0.270 -1.166 -1.091", "H 3.366 -2.027 -1.094", "H 3.499 1.630 -0.449", "H 1.944 -1.768 -1.754", "H -3.158 -0.215 -1.618", "H 0.051 0.505 -2.643", "H -1.338 1.005 -2.095", "H 0.290 1.826 -1.116"], "intermediate 1": ["O 2.446 1.692 0.512", "In 0.207 2.033 0.022", "O 0.462 3.903 0.881", "O 0.760 1.413 -1.909", "O -0.041 0.318 1.292", "In 0.637 -1.661 0.642", "O 0.880 -3.607 -0.123", "O 2.603 -0.850 0.434", "O 0.079 -1.085 -1.522", "F 0.835 -2.234 2.656", "O -1.860 2.075 -0.526", "O -1.675 -2.089 0.842", "O -2.547 -0.382 -1.030", "H 2.571 0.664 0.485", "H -0.386 4.371 0.865", "H -0.962 0.270 1.590", "H 1.714 1.533 -2.033", "H -2.387 2.457 0.191", "H 3.014 -1.163 -0.385", "H -0.898 -0.957 -1.541", "H -1.867 -3.002 0.575", "H -2.345 0.596 -0.828", "H -3.366 -0.406 -1.545", "H 0.430 -0.161 -1.740", "H 2.668 1.968 1.415", "H -2.146 -1.509 0.183", "H 1.172 -4.186 0.596"], "saddle 2": ["O 2.509 1.354 0.485", "In 0.223 1.902 0.283", "O 0.762 3.804 0.923", "O 0.567 1.382 -1.737", "O -0.045 0.374 1.708", "In 0.540 -2.071 0.178", "O 0.266 -3.926 -0.717", "O 2.404 -1.158 -0.150", "O -0.255 -1.052 -1.662", "F 1.109 -2.655 2.097", "O -1.897 2.007 0.007", "O -1.457 -1.653 1.110", "O -2.753 -0.307 -0.831", "H 2.520 0.356 0.269", "H -0.040 4.334 1.043", "H -2.088 -1.298 0.430", "H 1.514 1.432 -1.935", "H -2.107 2.698 -0.639", "H 2.599 -1.178 -1.099", "H -1.225 -0.899 -1.569", "H -1.094 -0.818 1.549", "H 0.706 0.305 2.316", "H -3.679 -0.273 -1.109", "H 0.129 -0.104 -1.748", "H 2.828 1.434 1.397", "H -2.488 0.631 -0.534", "H 0.451 -4.622 -0.069"], "the products' complex": ["O 2.077 3.835 0.300", "In 0.453 2.520 0.371", "O -1.134 3.916 0.629", "O -0.197 1.665 -1.453", "O -0.115 1.386 2.067", "In -0.512 -2.141 0.115", "O -2.233 -2.768 -0.887", "O 1.386 -1.481 0.738", "O -0.112 -0.857 -1.713", "F -0.735 -3.434 1.755", "O 2.124 0.922 0.279", "O 0.666 -3.843 -1.033", "O -1.593 -0.489 1.199", "H 1.737 4.741 0.341", "H -0.970 4.690 0.071", "H 1.575 -3.582 -1.255", "H -1.077 2.008 -1.669", "H 1.813 -0.042 0.455", "H 1.511 -1.671 1.679", "H -0.720 -1.078 -2.436", "H -0.661 1.938 2.647", "H 0.254 -4.084 -1.879", "H 2.580 0.908 -0.576", "H -0.172 0.173 -1.593", "H -0.997 0.281 1.561", "H -2.270 -0.069 0.645", "H -2.677 -3.447 -0.358"]}, "run_times": ["search by a learned potential (OrbMol-v2) plus a model of solvation (27 atoms): 847 s on 32 vCPUs (AMD EPYC).", "convergence of saddles, with the descents to their ends, by B3LYP-D4 in C-PCM water, in PySCF, 8 runs (27 atoms): 353 to 837 s each on 16 vCPUs (AMD EPYC, Intel Xeon).", "relaxation of the lowest candidates by B3LYP-D4 in C-PCM water, in PySCF, 7 runs (27 atoms): 94 to 557 s each on 16 vCPUs (AMD EPYC).", "search by a learned potential (OrbMol-v2) plus a model of solvation, 7 runs (10 to 27 atoms): 74 to 1,877 s each on 16 vCPUs (AMD EPYC, Intel Xeon).", "vibrations by B3LYP-D4 in C-PCM water, in PySCF, 5 runs (27 atoms): 646 to 994 s each on 32 vCPUs (AMD EPYC).", "def2-TZVPD single points in PySCF, in four functionals in SMD water, and in ωB97M-V also in C-PCM and a vacuum, 13 runs (27 atoms): 658 to 971 s each on 8 vCPUs (AMD EPYC, Intel Xeon).", "relaxation of the lowest candidates by B3LYP-D4 in C-PCM water, in PySCF, 2 runs (17 atoms): 216 to 218 s each on 8 vCPUs (AMD EPYC, Intel Xeon).", "vibrations by B3LYP-D4 in C-PCM water, in PySCF, 2 runs (17 atoms): 328 to 355 s each on 16 vCPUs (AMD EPYC).", "def2-TZVPD single points in PySCF, in four functionals in SMD water, and in ωB97M-V also in C-PCM and a vacuum, 6 runs (2 to 17 atoms): 11 to 475 s each on 4 vCPUs (AMD EPYC, Intel Xeon).", "relaxation of the lowest candidates by B3LYP-D4 in C-PCM water, in PySCF, 5 runs (2 to 10 atoms): 12 to 154 s each on 4 vCPUs (AMD EPYC, Intel Xeon).", "vibrations by B3LYP-D4 in C-PCM water, in PySCF, 4 runs (2 to 10 atoms): 7 to 196 s each on 4 vCPUs (AMD EPYC, Intel Xeon).", "search by a learned potential (OrbMol-v2) plus a model of solvation, 3 runs (2 to 10 atoms): 11 to 211 s each on 4 vCPUs (AMD EPYC)."]}